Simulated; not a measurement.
{"formula": "Bi4Te3", "space_group": "R-3m", "property": "core-level shift in X-ray photoemission", "of": {"line": "Te 3d", "reference": "NiTe₂, in space group 164"}, "method": {"name": "r²SCAN without spin–orbit coupling, with a core electron lifted to the Fermi level on one atom in a supercell of 112 atoms, and the valence electrons relaxed (ΔSCF). Our own script subtracts the reference crystal's result", "program": "VASP 6.6.1", "known_error": "In our tests on 43 lines of metals it missed the measured shifts by 0.3 eV on average, and Pd's and Pt's in intermetallics were about 0.6 too high."}, "notes": ["The sites of Te are numbered as the structure lists them, and a value without a site is the mean over its atoms.", "A positive shift is a higher binding energy than the reference's. The initial-state part is from the level's depth in the ground state, and the screening part is positive where the hole is screened less well than in the reference. Satellites, vibrations and surfaces are left out.", "The level's depth is from the crystal's own cell, and the screening part from two runs of the supercell with the same settings, with the hole and without. There the hole's atom is a species of its own, and the others may have softer PAW files.", "The reference was calculated at its measured structure."], "caution": "The crystal's structure or ground state is in some doubt; see the notes after the results.", "structure": {"cell": {"a": 4.449, "c": 42.437}, "sites": [["Bi", "6c", 0, 0, 0.1472], ["Bi", "6c", 0, 0, 0.2863], ["Te", "3a", 0, 0, 0], ["Te", "6c", 0, 0, 0.4205]], "relaxed_in": "r²SCAN+rVV10", "starting_structure": "a measured one from the Crystallography Open Database"}, "values": {"binding_energy_from_the_fermi_level_eV": 572.95, "binding_energy_shift_eV": 0.33, "initial_state_part_eV": -0.12, "screening_part_eV": 0.46, "binding_energy_from_the_fermi_level_by_site_eV": {"Te1": 572.86, "Te2": 573.0}, "binding_energy_shift_by_site_eV": {"Te1": 0.24, "Te2": 0.38}, "initial_state_part_by_site_eV": {"Te1": -0.27, "Te2": -0.05}, "screening_part_by_site_eV": {"Te1": 0.5, "Te2": 0.43}, "counted_from": "the Fermi level", "reference_counted_from": "the Fermi level"}, "ground_state": {"method": "r²SCAN+rVV10", "program": "our DFT code", "energy_above_hull_meV_per_atom": 0, "magnetic_order": "none"}, "notes_on_the_results": {"notes": ["Its levels on this mesh of k-points leave a gap of 0.3 eV, in whose middle the Fermi level is taken to lie.", "The remaining notes are on the crystal's structure and ground state.", "The ground state's bands, in r²SCAN+rVV10, touch or overlap only slightly, and that functional can close a real gap."]}, "run_times": {"this_property": ["VASP, r²SCAN ground state with its core levels, 2 runs: 53 s (7 atoms, 432 k-points) and 87 s (3 atoms, 3,757 k-points) on 16 vCPUs (AMD EPYC).", "VASP, r²SCAN ΔSCF core-level binding energy from a ground state and a core-hole run, 3 runs: from 10 min (54 atoms, 25 k-points) to 41 min (112 atoms, 9 k-points) on 16 vCPUs, summing to 70 min.", "Together these used 19 vCPU-hours.", "Its runs, timed or not, include those on its reference."]}}